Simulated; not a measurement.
{"material": "amorphous Si₇₅La₂₅ oxide", "nominal_atomic_percent": {"La": 8.7, "O": 65.22, "Si": 26.09}, "how_its_cells_were_made": "The learned potential PET-MAD-S 1.6 cooled 6 melts of about 100 atoms (starting temperature 3300 to 4200 K) at 73 to 93 K/ps, with its pressure corrected to DFT's, to 45% of their starting temperature, and then to 300 K in a few ps. VASP, in r²SCAN+rVV10 without spin, then relaxed each glass's atoms and volume at 0 K. Springs kept the hot anions from pairing. So fast a quench leaves more disorder than a real glass has, and the composition may really crystallise or unmix.", "cell": "Number 6 of 6. One cell's values scatter about the glass's.", "atoms_in_the_cell": {"La": 8, "O": 64, "Si": 26}, "structure": {"method": "A learned potential's quench, last relaxed in r²SCAN+rVV10 by our DFT code.", "cubic_cell_side_angstrom": 11.308, "positions_angstrom": {"La": [[10.97, 4.16, 7.52], [2.64, 4.12, 10.93], [5.85, 11.05, 1.21], [10.18, 11.18, 11.18], [3.2, 9.86, 3.7], [3.54, 9.14, 9.43], [1.24, 1.7, 2.29], [5.61, 6.76, 0.55]], "O": [[9.42, 5.6, 8.09], [5.48, 2.24, 1.86], [9.57, 9.23, 1.12], [4.17, 4.01, 5.69], [10.87, 10.67, 9.04], [3.09, 3.03, 2.87], [8.49, 7.04, 5.98], [0.9, 3.85, 1.3], [1.27, 0.22, 0.38], [2.52, 7.51, 7.6], [0.92, 9.49, 7.0], [7.39, 10.25, 8.16], [8.47, 0.7, 6.4], [4.91, 4.42, 0.34], [9.61, 9.71, 6.84], [1.27, 2.84, 9.15], [3.26, 9.32, 5.89], [1.58, 0.49, 4.47], [5.77, 10.01, 3.39], [10.22, 5.51, 1.58], [3.14, 1.98, 0.07], [2.29, 4.85, 7.23], [10.8, 8.09, 8.54], [10.28, 7.34, 4.12], [1.21, 8.21, 10.6], [10.73, 1.78, 5.43], [3.59, 5.86, 9.39], [7.15, 9.83, 5.68], [8.82, 3.26, 6.28], [7.1, 4.34, 1.76], [7.86, 3.13, 8.7], [8.56, 1.88, 3.94], [4.98, 1.85, 4.41], [5.71, 8.77, 9.64], [6.3, 4.12, 4.25], [2.53, 0.4, 9.29], [6.3, 2.73, 6.53], [8.18, 6.88, 0.51], [10.37, 0.81, 2.3], [1.52, 6.26, 0.94], [0.85, 5.65, 3.38], [3.28, 2.38, 7.61], [8.42, 10.68, 3.62], [8.76, 4.5, 10.8], [6.78, 8.9, 1.02], [11.26, 5.54, 5.85], [1.0, 5.98, 9.07], [3.74, 0.49, 2.51], [7.77, 8.21, 3.73], [7.92, 0.68, 1.46], [1.66, 2.93, 5.64], [7.08, 5.16, 7.14], [1.13, 0.95, 7.18], [3.82, 10.67, 11.15], [8.29, 9.1, 10.26], [10.39, 6.58, 10.62], [8.23, 5.7, 3.7], [1.94, 8.73, 2.04], [9.41, 1.93, 10.44], [3.56, 7.82, 0.17], [1.42, 7.62, 5.09], [6.86, 2.7, 11.02], [5.74, 6.3, 2.73], [7.52, 7.5, 8.32]], "Si": [[2.48, 6.04, 8.3], [8.28, 3.01, 10.27], [8.84, 0.7, 2.78], [1.99, 8.48, 6.34], [4.26, 1.98, 2.94], [7.21, 9.69, 4.06], [6.06, 3.43, 0.91], [2.91, 3.52, 6.51], [9.36, 5.78, 0.24], [0.99, 1.4, 5.63], [0.27, 6.51, 4.64], [8.29, 8.57, 0.53], [6.81, 5.18, 3.15], [2.04, 7.83, 0.75], [7.48, 3.59, 7.22], [10.86, 9.59, 7.89], [8.71, 7.08, 4.39], [8.19, 6.35, 7.4], [2.68, 0.51, 10.96], [0.51, 5.31, 1.86], [8.17, 10.45, 6.75], [5.46, 3.17, 5.21], [9.1, 1.85, 5.46], [7.22, 8.9, 9.06], [2.0, 1.64, 8.37], [0.17, 7.26, 9.72]]}}, "density": {"method": "The volume that VASP's r²SCAN+rVV10 gave after the learned potential's quench.", "known_error": "It was 4% from the measured density (root mean square) in 45 oxide glasses and dense films.", "g_per_cm3": 3.29}, "thermal_conductivity": {"method": "Calculated by the harmonic theory of Allen and Feldman, in r²SCAN+rVV10 without spin, by our plane-wave PAW DFT code. That relaxed the cell's atoms again at its volume, to 0.003 eV/Å, and found its force constants by perturbation theory, at 500 eV and Γ. They were interpolated to 4×4×4 wavevectors, with the long-ranged forces of the Born charges. A mode's diffusivity sums its couplings to the others by the heat flux, and we gave that sum's delta function a Gaussian's standard deviation of 1.4 meV, which is four spacings of the lower half of the modes. The modes have Bose–Einstein statistics, and the structure is frozen at every temperature. Anharmonicity, the long free paths of sound waves, any electrons' heat and a film's interfaces are left out.", "known_error": "It usually reads low, and it failed its check on films. For about 55 bulk oxide glasses at room temperature, it gave a median 0.8 of the measured value, and 0.65 to 1.1 for eight in ten. About a quarter of those were measured as diffusivities, which we multiplied by our own heat capacities. For 19 oxide and nitride films the median was 0.8 too, but that range was 0.5 to 1.6, and it predicted the changes between one laboratory's films no better than assuming none. In–Zn and In–Ga–Zn oxides read 0.45 to 0.75, and no oxide of Hf or Zr could be checked. Other temperatures are nearly unchecked, and the cold values can be much lower still, as Si₃N₄'s was at 100 K.", "cautions": ["Some of these results are doubtful; see the notes after them."], "at_300_k_w_per_m_k": 0.637, "along_x_y_and_z_at_300_k_w_per_m_k": [0.557, 0.621, 0.733], "by_temperature_w_per_m_k": {"100 K": 0.35, "150 K": 0.459, "200 K": 0.536, "250 K": 0.593, "300 K": 0.637, "400 K": 0.698, "500 K": 0.738, "600 K": 0.764}, "notes_on_the_results": {"cautions": ["In this cell, some interpolated modes away from Γ are imaginary, and are left out."]}}, "dielectric_response": {"method": "Perturbation theory in r²SCAN+rVV10 by our DFT code, on a shifted 2×2×2 mesh, with the ions' part from the harmonic modes at Γ. One soft mode can dominate that part in a cell.", "known_error": "These weren't themselves checked against measurements. In 356 oxide cells both constants were a median 2% above those of a method in VASP, whose static constant erred by about 25% against measured oxides. That one was 1.6 to 1.8 times too high for five of nine films with much La or Zr, and only 0.4 to 0.6 of the four highest measured constants, those of Nb₂O₅, SrTa₂O₆, LaLuO₃ and a bismuth borate.", "electronic_dielectric_constant": 2.61, "static_dielectric_constant": 8.4, "mean_born_charges_e": {"La": 3.85, "O": -1.81, "Si": 3.27}}, "run_times": ["r²SCAN+rVV10 relaxation, perturbation theory with a field and Allen–Feldman sums in our DFT code (98 atoms): 427 s on 16 vCPUs (AMD EPYC)."]}